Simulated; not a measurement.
{"fragment": "Zn(C2H5)2F", "formula": "ZnC4H10F", "face": "Ru(0001)", "about": "Part of a network of reactions for the thermal atomic layer deposition of Ru on itself. The slab was cut from the crystal at rev-vdW-DF2's lattice (a = 2.711, c = 4.276 Å), and is 6.4 Å thick, with its lowest 50% of atoms held. In rev-vdW-DF2's tests of this slab with Cl, CO and an adatom, a finer k-mesh than the energies' moved an energy of adsorption by up to 0.01 eV (0.5%), a wider cell (where the site was the same) by 0.01 eV (0.6%), and more held layers by 0.07 eV (3.3%), where the percentages are of those energies' mean size.", "method": "Plane-wave PAW DFT. rev-vdW-DF2 made the structures and vibrations, from starts that learned potentials proposed, and r²SCAN+rVV10, optB88-vdW and RPBE are single points on those structures. optB88-vdW is close kin to rev-vdW-DF2, so their agreement shows little, and RPBE has no dispersion, so it binds large fragments too weakly. A star marks what is adsorbed. Each fragment is alone in its cell on a clean face, where a film that grows is crowded and rough. Energies are electronic, with no zero-point energy unless they say so. The slab is Ru64, with its lowest 32 atoms held, in a cell of 1.02 nm² by 22.5 Å, with a dipole correction. Its k-mesh is 2×2 shifted for structures and 3×3 shifted for energies, which are extrapolated from a Gaussian smearing of 0.2 eV. Each energy had a search for lower electronic states. rev-vdW-DF2's also tested for a magnet, and the other methods have spin only where it found one. Free molecules and solids were relaxed in rev-vdW-DF2 too, in cells and meshes of their own, and each method has one cutoff for them and the slab. Atoms count as bonded within 1.22 times the sum of their covalent radii plus 0.1 Å, and hollows of different stacking aren't told apart. Wavenumbers are with the slab held still, so by the reduced mass the stretch of a bond to one of its atoms is too low, by up to about half where that atom is much the lighter.", "search": "The learned potential PET-MAD relaxed 112 starts, which were made by docking it at random sites. It then tried 96 changes to the lowest. Another learned potential relaxed 144 more starts. DFT relaxed 5 of the proposed structures.", "known_errors": ["Against 9 binding energies of H, O and small molecules on Ru, Rh and Ir, derived from measurements, the mean absolute error was 0.33 eV (29% of the mean size) in rev-vdW-DF2, 0.49 (43%) in r²SCAN+rVV10, 0.33 (29%) in optB88-vdW and 0.29 (25%) in RPBE. In rev-vdW-DF2, all of them were too strong. RPBE's error is mostly that of NH₃ and two alkanes, which it binds too weakly or not at all. In rev-vdW-DF2, 7 differences between them of over 0.2 eV (0.61 on average) were 25% off, and 100% had the right sign. So rev-vdW-DF2 missed our pass mark (0.2 eV and 25%, with differences under 50% off and 85% right in sign). Trends between faces are barely tested. No measured case had a halogen, a precursor or a large ligand, or was on Mo or a compound.", "In all 26 whole reactions that were checked against tabulated enthalpies (of metal halides, carbonyls and RuO₄), all four methods put the way from the gaseous precursor to the film too far uphill, by a mean 1.6 to 1.9 eV a molecule (47% to 57% of the mean size). Their spread doesn't show this error, and how it's shared among the steps is unknown.", "A random 75 early fragments were searched again, about three times as hard and from another seed. In rev-vdW-DF2 that found a state over 0.1 eV lower (3% of a mean formation energy) in 6 of them, by at most 0.8 eV. The larger ones among them had had about 50 to 65 starts on PET-MAD, where later ones have 112."], "first_starts_that_became_something_else_on_PET-MAD": {"Zn(C2H5)F* + C2H5*": 104, "ZnF* + 2 C2H5*": 2, "Zn(C2H5)* + C2H5* + F*": 2}, "formation_energy_eV": {"reaction": "Zn(solid) + 4 CH4(g) + HF(g) → Zn(C2H5)2F* + 3.5 H2(g)", "rev-vdW-DF2": 1.57, "r²SCAN+rVV10": 1.26, "optB88-vdW": 1.53, "RPBE": 3.72, "range": "2.46 eV, 122% of their mean size (0.31 eV without RPBE)", "signs": "agree"}, "in_rev-vdW-DF2": {"bonded": "Zn to 3 Ru; C to 1 Ru (×2); F to 1 Ru", "bonds_to_the_slab_Å": {"Zn1–Ru(s)": [2.5, 2.5, 2.69], "C2–Ru(s)": [2.35], "C9–Ru(s)": [2.37], "F16–Ru(s)": [2.22]}, "own_bonds_Å": {"Zn1–C2": 2.18, "C2–C5": 1.52, "Zn1–C9": 2.16, "C9–C12": 1.52, "Zn1–F16": 1.94}, "bader_charge_e": -0.45, "bader_charges_e": {"Zn1": 0.85, "C2": -0.3, "C5": 0.02, "C9": -0.3, "C12": 0.03, "F16": -0.7}, "work_function_eV": {"clean": 5.3, "with_it": 4.27}, "d_band_centre_of_the_bonded_atoms_when_clean_eV": -1.46, "largest_move_of_a_slab_atom_Å": 0.12, "wavenumbers_cm-1": "68 81 83 87 95 103 116 152 158 189 217 227 235 283 284 348 367 413 479 497 843 857 940 947 995 1000 1132 1138 1172 1182 1338 1341 1363 1372 1381 1384 1430 1431 2657 2689 2707 2710 2819 2856 2912 2914 2980 2980", "poses_and_their_eV_above_it_on_the_structures_mesh": [["Zn to 3 Ru; C to 1 Ru (×2); F to 1 Ru", 0.0], ["Zn to 3 Ru; C to 1 Ru (×2); F to 1 Ru", 0.02], ["Zn to 3 Ru; F to 1 Ru", 0.03], ["Zn to 3 Ru; F to 1 Ru", 0.06]], "structure_Å": "Zn1 0.00 0.00 2.00; C2 -0.30 2.13 2.35; H3 -1.19 2.76 2.20; H4 -0.68 1.51 3.21; C5 0.89 2.95 2.85; H6 1.82 2.37 2.92; H7 0.68 3.42 3.83; H8 1.11 3.82 2.17; C9 1.81 -1.11 2.37; H10 2.85 -0.74 2.25; H11 1.51 -0.48 3.26; C12 1.79 -2.56 2.84; H13 2.41 -3.22 2.19; H14 2.22 -2.68 3.85; H15 0.77 -2.99 2.85; F16 -1.64 -1.02 2.25; Ru(s) 1.29 -0.92 0.07; Ru(s) -0.16 1.58 0.06; Ru(s) -1.58 -0.92 0.03"}, "doubts": ["Some of these results are doubtful; see the notes after them."], "notes_on_the_results": {"doubts": ["In DFT 1 of its 5 starts didn't stay whole, and the lowest of those became Zn(C2H5)F* + C2H5*, so this minimum may be a high and short-lived one, whose energy is no guide to how strongly the face binds it."]}, "run_times": ["a search for a fragment's poses with the learned potential PET-MAD (80 atoms): 1,036 s on 16 vCPUs (AMD EPYC).", "relaxations with a learned potential, and not DFT (80 atoms): 45 s on one shared H100.", "rev-vdW-DF2 relaxation of a slab, 6 runs (64 to 80 atoms): 29 to 322 s each on 16 vCPUs (AMD EPYC, Intel Xeon).", "rev-vdW-DF2 single point on a slab, with a search for lower electronic states, 3 runs (64 to 80 atoms): 16 to 310 s each on 16 vCPUs (AMD EPYC).", "r²SCAN+rVV10 single point on a slab, with a search for lower electronic states, 2 runs (64 to 80 atoms): 130 to 484 s each on 16 vCPUs (AMD EPYC, Intel Xeon).", "optB88-vdW single point on a slab, with a search for lower electronic states, 2 runs (64 to 80 atoms): 32 to 187 s each on 16 vCPUs (AMD EPYC, Intel Xeon).", "RPBE single point on a slab, with a search for lower electronic states, 2 runs (64 to 80 atoms): 24 to 60 s each on 16 vCPUs (AMD EPYC, Intel Xeon).", "rev-vdW-DF2 force constants of an adsorbate by finite differences in the DFT code, 3 runs (80 atoms): 410 to 808 s each on 16 vCPUs (AMD EPYC, Intel Xeon)."]}